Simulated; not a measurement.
{"formula": "Sr2NiPd", "space_group": "R3m", "property": "magnetic ground state among collinear orders", "method": {"name": "r²SCAN+rVV10", "program": "dft", "known_error": "On metals of V to Ni other than oxides and halides in our tests, it told rightly whether a magnet has a net moment or is an antiferromagnet in 82 of 96, made strong magnets' net moments 14% too large on average, and gave moments to 13 of 22 that have no magnetic order. Its competing phases and elements may have used any of our builds. Put on one zero, their energies agreed within 0.13 meV per atom in nine of ten, but about one magnetic run in fifty ended in another state."}, "notes": ["The moments are spins alone, and a site's is that within a sphere whose radius is about 0.4 of its atom's shortest bond.", "Plain r²SCAN's moments in the antiferromagnetic metals that we tested were about right where the measured ones are large, but 1 to 2 μB too high where those are about 2 μB or less. Plain r²SCAN also gives moments, small or large, to many metals that have no magnetic order."], "caution": "Some of these results are doubtful; see the notes after them.", "structure": {"cell": {"a": 4.235, "c": 23.613}, "sites": [["Sr", "3a", 0, 0, 0], ["Sr", "3a", 0, 0, 0.1688], ["Ni", "3a", 0, 0, 0.4175], ["Pd", "3a", 0, 0, 0.7512]], "relaxed_in": "r²SCAN+rVV10", "starting_structure": "a calculated one from the Alexandria database"}, "values": {"magnetic_order": "antiferromagnetic", "kind_of_order_is_decided_in_this_method": false, "net_moment_μB_per_formula_unit": 0.0, "site_moments_μB": {"Ni": [0.33, -0.33], "Pd": [0.09, -0.09]}, "list_of_orders": [{"order": "the ground state's order (spins opposed in all of the Ni–Ni pairs at 8.26 Å)", "energy_meV_per_magnetic_atom": -1.7}, {"order": "parallel spins", "energy_meV_per_magnetic_atom": 0}, {"order": "no moments", "energy_meV_per_magnetic_atom": 13.7}]}, "ground_state": {"method": "r²SCAN+rVV10", "program": "dft", "energy_above_hull_meV_per_atom": 80}, "notes_on_the_results": {"notes": ["By their coarse meshes of k-points, the list's energies can be several meV off.", "The magnetic order is undecided, since the lowest states are too close to rank with confidence. The values are for one of them. Spins are parallel out to 7.34 Å, and opposed in all of the Ni–Ni pairs at 8.24 Å and in none at 8.47 Å. The spins form alternating (001) layers, 7.9 Å apart. DFT often gives a metal weak moments that the real one lacks, so this one's may not be real.", "This is the lowest state found from six collinear starts. The list's distances and energies, per Ni, are from rougher runs with fewer k-points, on the structure relaxed from parallel spins. With the two compared states relaxed and with the full k-points, this state lies 2.6 meV per Ni below parallel spins."]}}